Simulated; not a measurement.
{"formula": "Tb5Tl3", "space_group": "P6_3/mcm", "property": "electric field gradients and quadrupole couplings", "method": {"name": "r²SCAN", "program": "our DFT code", "known_error": "In our tests on 74 crystals, 83 quadrupole couplings of various elements lay typically 10% from the measured ones, and within 25% four times in five, though small ones can be far off."}, "notes": ["The gradients are for atoms at rest. Vzz is the tensor's principal value of largest size. A site's number counts its element's sites in the structure's order.", "Spin–orbit coupling is left out, which can move the gradients at and beside Tl. In our tests it moved some heavy elements' by next to nothing, and Bi's in Bi₂Se₃ by over half.", "We haven't compared a gradient at Tl with measurement, so the known error doesn't cover it.", "In our tests on five metals of lanthanides with 4f in the core, each relaxed in both codes, our DFT code's and VASP's gradients at atoms other than the lanthanide and Pt differed by up to a quarter, and small ones and their asymmetries by more.", "The remaining notes are on the crystal's structure and ground state.", "A real form can lie above another if it is made at high pressure or temperature. DFT can also misrank two forms, as r²SCAN puts rutile above anatase, and hcp Co above bcc.", "Tb is calculated as trivalent, with its 4f electrons held in the core, so their moment and levels are left out. Its PAW file is pslibrary's, regenerated with an added f projector that was set by agreement with VASP.", "The ground state's values with spin–orbit coupling are our DFT code's without it, plus the changes that VASP finds in r²SCAN, since our DFT code can't add it with our PAW files that hold 4f electrons in the core."], "caution": "The crystal's structure or ground state is in some doubt; see the notes after the results.", "structure": {"cell": {"a": 8.998, "c": 6.693}, "sites": [["Tb", "4d", "1/3", "2/3", 0], ["Tb", "6g", 0.2367, 0, 0.25], ["Tl", "6g", 0.5972, 0, 0.25]], "relaxed_in": "r²SCAN", "starting_structure": "a measured one from the Crystallography Open Database"}, "values": {"sites": {"Tb1": {"Vzz_1e21_V_per_m2": null}, "Tb2": {"Vzz_1e21_V_per_m2": null}, "Tl": {"Vzz_1e21_V_per_m2": 38.8, "asymmetry": 0.04, "Vzz_axis": "along c"}}}, "ground_state": {"method": "r²SCAN", "program": "our DFT code", "energy_above_hull_meV_per_atom": 18, "magnetic_order_without_4f_moments": "none"}, "notes_on_the_results": {"notes": ["In 10²¹ V/m², Vzz comes out as −5.07 (asymmetry 0.00) at Tb1 and −11.9 (asymmetry 0.03) at Tb2. That isn't given as a value, since the 4f electrons are frozen as a round shell, which leaves out their own gradient.", "By Löwdin's projections, Tl's p orbital along the axis of Vzz holds 0.75 electrons, and the two across it 0.96 each on average. These counts move charge from anions to cations, so they compare only between sites with like neighbours, and to about 0.03 electron. In our tests such counts followed large changes of a gradient, but not always those of about 10%.", "The remaining notes are on the crystal's structure and ground state.", "Another structure of this formula, one from the Materials Project in space group I4/mcm, lies 14 meV per atom below the crystal."]}, "run_times": {"this_property": ["Our DFT code, r²SCAN single point with electric field gradients, 2 runs (16 atoms): 11 s (288 k-points) and 14 s (490 k-points) on 16 vCPUs (AMD EPYC).", "Our DFT code, r²SCAN single point (16 atoms, 288 k-points): 20 s on 16 vCPUs (AMD EPYC).", "Together these used 12 vCPU-minutes."]}}